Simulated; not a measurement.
{"formula": "SrNbSbO6", "space_group": "P-31c", "property": "effective masses", "method": {"name": "r²SCAN without spin–orbit coupling or phonons, as the bare bands' conductivity masses, averaged over each edge's carriers at 300 K", "program": "The DFT code and BoltzTraP2 26.3.1", "known_error": "We have no test on bands as narrow as its holes', whose masses depend strongly on the functional, and whose real carriers often hop as small polarons, while in our tests the electrons' masses of 12 semiconductors were 8% off HSE06's."}, "notes": ["A carrier's mass is the harmonic mean over directions.", "The distance to the next band is the least at one k-point, among the states within 0.1 eV of the edge.", "The remaining notes are on the crystal's structure and ground state.", "In a wide-gap oxide of Ti, V, Nb, Ta, Mo or W, the gap in r²SCAN is typically 0 to 15% below the measured edge of absorption, by our tests."], "structure": {"cell": {"a": 5.332, "c": 10.628}, "sites": [["Sr", "2b", 0, 0, 0], ["Nb", "2c", "1/3", "2/3", 0.25], ["Sb", "2d", "2/3", "1/3", 0.25], ["O", "12i", 0.0014, 0.3825, 0.6467]], "relaxed_in": "r²SCAN", "starting_structure": "a calculated one from the Alexandria database"}, "values": {"electron_mass_mₑ": 0.98, "electron_masses_by_direction_mₑ": {"in the ab plane": 0.67, "along c": 18}, "electron_density_of_states_mass_mₑ": 1.7, "effective_density_of_conduction_states_at_300_K_per_cm3": 5.8e+19, "conduction_bottom_at": "Γ", "distance_to_the_next_conduction_band_eV": 0.0, "hole_mass_mₑ": 6.8, "hole_masses_by_direction_mₑ": {"in the ab plane": 6.9, "along c": 6.6}, "hole_density_of_states_mass_mₑ": 11, "effective_density_of_valence_states_at_300_K_per_cm3": 9.3e+20, "valence_top_at": "M", "distance_to_the_next_valence_band_eV": 0.0}, "ground_state": {"method": "r²SCAN", "program": "dft", "energy_above_hull_meV_per_atom": 58, "magnetic_order": "none"}, "run_times": {"this_property": ["r²SCAN single point with band energies (18 atoms, 48 k-points, bands at 35 k-points): 11 s on 4 vCPUs (AMD EPYC).", "r²SCAN single point with band energies, 4 runs (18 atoms, 48 k-points): from 15 s (bands at 122 k-points) to 28 s (bands at 320 k-points) on 16 vCPUs (AMD EPYC), summing to 86 s.", "BoltzTraP2, band interpolation and Boltzmann transport (18 atoms, 11 bands, 332 irreducible k-points): 6 s on 4 vCPUs (AMD EPYC).", "Together these used 24 vCPU-minutes."]}}